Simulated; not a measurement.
{"formula": "Cd2ZnTe3", "space_group": "Cc", "property": "Seebeck coefficient against doping and temperature", "of": {"carriers": "electrons"}, "method": {"name": "Boltzmann equation at a constant relaxation time, on HSE06's bands with spin–orbit coupling, as our own script fitted them to its levels and r²SCAN's", "program": "The DFT code and BoltzTraP2 26.3.1", "known_error": "In our only tests with gaps over 1 eV in r²SCAN, on three oxides and TiCoSb, whose gaps reach 2.2 eV, it fell short of all 14 measured coefficients, typically by a third."}, "notes": ["BoltzTraP2 interpolated the bands from 252 k-points that symmetry leaves distinct, and misses further points near the edges by about 1 meV.", "Each mass is that of one parabolic band with as many electrons and the same conductivity or Seebeck coefficient.", "The values without an axis are for grains of all orientations side by side. In so low a symmetry the axes are the conductivity's principal ones, which are found anew at each doping and temperature.", "While one sign of carrier conducts, the coefficient depends on how the relaxation time changes with energy, and not on its length. The second set of values has scattering in proportion to the density of states, which in doped crystals missed measurements by more, nearly always falling short, and sometimes had the wrong sign.", "The highest power factor is sought among the dopings of 10¹⁷ to 10²¹ per cm³ that give the coefficient the carriers' own sign, and leave the Fermi level within 0.5 eV of the gap.", "Doping only moves the Fermi level in the static crystal's bands, which is crude at 10²¹ per cm³. Phonon drag and polarons are left out, and whether the crystal can be so doped or so heated isn't calculated.", "The remaining notes are on the crystal's structure and ground state.", "The gap in r²SCAN+rVV10 is typically 20 to 30% too narrow, by our tests.", "With spin–orbit coupling a gap in r²SCAN+rVV10 is usually too narrow, so it needn't be nearer the real one than the gap without."], "caution": "Some of these results are doubtful; see the notes after them.", "structure": {"cell": {"a": 7.791, "b": 13.542, "c": 7.771, "beta": 109.16}, "sites": [["Cd", "4a", 0, 0.0845, 0], ["Cd", "4a", 0.0022, 0.2542, 0.4994], ["Zn", "4a", 0.0006, 0.4203, 0.9987], ["Te", "4a", 0.1166, 0.4253, 0.3602], ["Te", "4a", 0.1208, 0.2601, 0.8823], ["Te", "4a", 0.1423, 0.0843, 0.3832]], "relaxed_in": "r²SCAN+rVV10", "starting_structure": "a calculated one from the Alexandria database"}, "values": {"net_doping_per_cm3": [1e+18, 1e+19, 1e+20, 1e+21], "seebeck_coefficient_microvolt_per_K": {"300 K": [-209, -70, null, null], "600 K": [-299, -128, null, null], "900 K": [-356, -174, null, null]}, "seebeck_coefficient_with_scattering_by_density_of_states_microvolt_per_K": {"300 K": [-159, -38, null, null], "600 K": [-241, -79, null, null], "900 K": [-293, -115, null, null]}, "seebeck_coefficient_by_axis_microvolt_per_K": {"best conducting": {"300 K": [-208, -70, null, null], "600 K": [-299, -128, null, null], "900 K": [-356, -174, null, null]}, "second": {"300 K": [-208, -71, null, null], "600 K": [-300, -129, null, null], "900 K": [-357, -175, null, null]}, "third": {"300 K": [-209, -70, null, null], "600 K": [-298, -128, null, null], "900 K": [-355, -174, null, null]}}, "conductivity_over_relaxation_time_1e18_per_ohm_m_s": {"300 K": [0.25, 2.2, null, null], "600 K": [0.23, 2.1, null, null], "900 K": [0.21, 2.0, null, null]}, "conductivity_over_relaxation_time_by_axis_1e18_per_ohm_m_s": {"best conducting": {"300 K": [0.25, 2.2, null, null], "600 K": [0.23, 2.1, null, null], "900 K": [0.21, 2.0, null, null]}, "second": {"300 K": [0.25, 2.2, null, null], "600 K": [0.23, 2.1, null, null], "900 K": [0.21, 2.0, null, null]}, "third": {"300 K": [0.25, 2.2, null, null], "600 K": [0.23, 2.1, null, null], "900 K": [0.21, 2.0, null, null]}}, "undoped_seebeck_coefficient_microvolt_per_K": {"900 K": -520}, "undoped_seebeck_coefficient_with_scattering_by_density_of_states_microvolt_per_K": {"900 K": -818}, "undoped_seebeck_coefficient_by_axis_microvolt_per_K": {"best conducting": {"900 K": -522}, "second": {"900 K": -520}, "third": {"900 K": -518}}, "undoped_conductivity_over_relaxation_time_1e18_per_ohm_m_s": {"900 K": 0.00044}, "undoped_conductivity_over_relaxation_time_by_axis_1e18_per_ohm_m_s": {"best conducting": {"900 K": 0.00044}, "second": {"900 K": 0.00044}, "third": {"900 K": 0.00044}}, "undoped_carriers_of_each_sign_per_cm3": {"900 K": 1700000000000000.0}, "fermi_level_above_the_conduction_band_bottom_eV": {"300 K": [0.01, 0.15, null, null], "600 K": [-0.04, 0.13, null, null], "900 K": [-0.12, 0.09, null, null]}, "conductivity_mass_in_electron_masses": {"300 K": [0.11, 0.13, null, null], "600 K": [0.12, 0.13, null, null], "900 K": [0.13, 0.14, null, null]}, "seebeck_mass_in_electron_masses": {"300 K": [0.1, 0.11, null, null], "600 K": [0.11, 0.11, null, null], "900 K": [0.11, 0.12, null, null]}, "highest_power_factor_over_relaxation_time_1e10_W_per_m_K2_s": {"300 K": 1.3, "600 K": 3.5, "900 K": 6.2}, "doping_at_that_power_factor_per_cm3": {"300 K": 3e+18, "600 K": 9e+18, "900 K": 2e+19}, "seebeck_coefficient_at_that_power_factor_microvolt_per_K": {"300 K": -128, "600 K": -136, "900 K": -134}, "gap_of_these_bands_eV": 1.47}, "ground_state": {"method": "r²SCAN+rVV10", "program": "dft", "energy_above_hull_meV_per_atom": 4, "magnetic_order": "none"}, "notes_on_the_results": {"notes": ["The bands are r²SCAN's, corrected by a fit to HSE06's own levels at 36 k-points. Near the edges the fit misses a point that is left out of it by about 2 meV, on average.", "The bands have a gap of 1.47 eV, against a gap of 1.12 eV in r²SCAN with spin–orbit coupling.", "Within 0.3 eV of their bottom, the conduction bands have minima at Γ (one valley).", "The undoped values hang on the gap, and the coefficient above all on the assumption that electrons and holes have the same relaxation time. At 900 K they hold only for a perfect crystal, since a real one's defects can outnumber so few carriers. At 900 K the coefficient can be tens of μV/K off, since the sums count no state over 18 kT from the Fermi level. At 300 and 600 K the gap is too wide for the sums to give them.", "A null Seebeck coefficient at one doping is where the Fermi level would lie over 0.5 eV beyond the gap, which wasn't calculated."]}, "run_times": {"this_property": ["r²SCAN single point, 2 runs (12 atoms): 16 s (3×3×3 k-mesh) and 49 s (108 k-points) on 4 vCPUs (AMD EPYC).", "r²SCAN single point with band energies (12 atoms, 3×3×3 k-mesh, bands at 80 k-points): 20 s on 16 vCPUs (AMD EPYC).", "r²SCAN single point with band energies (12 atoms, 3×3×3 k-mesh, bands at 5 k-points): 19 s on 4 vCPUs (AMD EPYC).", "r²SCAN+SOC single point with band energies, 8 runs (12 atoms, 3×3×3 k-mesh): from 19 s (bands at 6 k-points) to 67 s (bands at 53 k-points) on 16 vCPUs (AMD EPYC), summing to 6.4 min.", "Gaussian-process model of a hybrid's correction to the bands, 3 runs: 1 s each on 4 vCPUs (Intel Xeon), summing to 3 s.", "HSE06+SOC single point with band energies, 4 runs (12 atoms, 12 k-points, light settings): from 93 s (bands at 6 k-points) to 3.1 min (bands at 9 k-points) on 32 vCPUs (AMD EPYC), summing to 8.9 min.", "BoltzTraP2, band interpolation and Boltzmann transport (12 atoms, 12 bands, 252 irreducible k-points): 10 s on 4 vCPUs (Intel Xeon).", "BoltzTraP2, band interpolation and search for valleys (12 atoms, 12 bands, 252 irreducible k-points): 7 s on 4 vCPUs (Intel Xeon).", "Together these used 6.7 vCPU-hours."]}}